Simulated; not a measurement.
{"formula": "Cs2RbNbBr8", "space_group": "P2/m", "property": "relaxed structure and formation energy", "method": {"name": "r²SCAN+rVV10", "program": "dft"}, "notes": ["A learned potential took the relaxation's first steps, and DFT finished it. No distortion of lower symmetry was looked for, except any that an order of spins or orbitals brings, so the crystal may be unstable against one.", "The hull is built from a list of measured and predicted phases of these elements, in the same method. Most of those were relaxed by a learned potential and then loosely by DFT, which in a few left the potential's cell as it was.", "In our tests the cohesive energies of 22 transition metals missed by 0.4 eV per atom on average, and a compound carries its elements' errors in proportion.", "A label such as Br1 counts that element's sites, in the structure's order.", "The formation energy is relative to bcc Cs, bcc Rb, bcc Nb and solid Br₂.", "Our list of phases has no other structure of this formula, so none was compared."], "caution": "Some of these results are doubtful; see the notes after them.", "values": {"formation_energy_eV_per_atom": -1.443, "energy_above_hull_meV_per_atom": 117, "cohesive_energy_eV_per_atom": 3.19, "band_gap_eV": 0.49, "gap_is_direct": false, "least_direct_gap_eV": 0.53, "density_g_per_cm3": 3.71, "volume_Å3_per_atom": 40.43, "magnetic_order": "none", "dimensions_of_bonding": 3, "is_polar": false, "nearest_neighbours_Å": {"Nb–Br": 2.5, "Cs–Br": 3.4, "Rb–Br": 3.56}, "neighbours": {"Cs": "8 Br at 3.40 to 4.18 Å", "Rb": "8 Br (2 at 3.56, 2 at 3.63 and 4 at 3.82 Å)", "Nb": "6 Br (2 at 2.50 and 4 at 2.54 Å) [NbBr₆ octahedron]", "Br1": "2 Cs at 3.40 Å and 2 Rb at 3.56 and 3.63 Å", "Br2": "1 Nb at 2.50 Å and 2 Cs at 3.61 Å", "Br3": "1 Nb at 2.54 Å, 2 Cs at 3.78 and 4.18 Å and 1 Rb at 3.82 Å"}, "lowest_mixture_of_other_formulas": [{"formula": "CsNbBr6", "space_group": "C2/c", "share_of_atoms": 0.667, "formation_energy_eV_per_atom": -1.329, "structure_is_from": "Alexandria"}, {"formula": "CsBr", "space_group": "Pm-3m", "share_of_atoms": 0.167, "formation_energy_eV_per_atom": -2.06, "structure_is_from": "the Materials Project"}, {"formula": "RbBr", "space_group": "Pm-3m", "share_of_atoms": 0.167, "formation_energy_eV_per_atom": -1.985, "structure_is_from": "the Materials Project"}], "energy_above_that_mixture_meV_per_atom": 117}, "structure": {"cell": {"a": 6.072, "b": 10.407, "c": 8.104, "beta": 108.66}, "sites": [["Cs", "2i", 0, 0.2378, 0], ["Rb", "1g", 0.5, 0, 0.5], ["Nb", "1h", 0.5, 0.5, 0.5], ["Br", "2m", 0.1144, 0, 0.7512], ["Br", "2n", 0.086, 0.5, 0.3054], ["Br", "4o", 0.4096, 0.3251, 0.6878]], "relaxed_in": "r²SCAN+rVV10", "before_relaxation": {"source": "a calculated one from the Alexandria database", "space_group": "P2/m", "cell": {"a": 6.269, "b": 10.662, "c": 8.742, "beta": 110.58}, "sites": [["Cs", "2i", 0, 0.2348, 0], ["Rb", "1g", 0.5, 0, 0.5], ["Nb", "1h", 0.5, 0.5, 0.5], ["Br", "2m", 0.0709, 0, 0.7518], ["Br", "2n", 0.0892, 0.5, 0.3054], ["Br", "4o", 0.4073, 0.3292, 0.6724]]}}, "notes_on_the_results": {"notes": ["With a gap as narrow as this crystal's, r²SCAN+rVV10 can put the wrong valley lowest, as it does in Ge.", "The RbBr in the mixture lies 3 meV per atom below its usual form, which is in space group Fm-3m (COD 9009737).", "No moments survive from a start with parallel spins.", "The band gap is indirect, from the zone-boundary point k = (0, 0.5, 0) to the zone-boundary point k = (0.5, 0.5, 0). The least direct gap lies at Γ. Here k is in the reciprocal axes of the conventional cell.", "In r²SCAN+rVV10, a gap as narrow as this crystal's is often half the real one, or less."], "on_the_method": {"known_error": "On compounds with a large volume per atom in our tests, it missed measured formation enthalpies by 0.06 eV per atom and volumes by 1.7% on average. Its competing phases and elements may have used any of our builds. Put on one zero, their energies agreed within 0.13 meV per atom in nine of ten, but about one magnetic run in fifty ended in another state."}}, "run_times": {"relaxation_and_ground_state": ["The learned potential PET-MAD, first guess at the structure, which DFT may not use (12 atoms): 10 s on 4 vCPUs (Intel Xeon).", "r²SCAN+rVV10 single point (12 atoms, 20 k-points, spin-polarised): 31 s on 4 vCPUs (Intel Xeon).", "r²SCAN+rVV10 single point (12 atoms, 96 k-points): 8 s on 16 vCPUs (Intel Xeon).", "r²SCAN+rVV10 relaxation, 3 runs (12 atoms): from 6 s (40 k-points, 2 steps) to 19 s (40 k-points, 9 steps) on 16 vCPUs (Intel Xeon), summing to 40 s.", "r²SCAN+rVV10 single point with band energies, 2 runs (12 atoms, 48 k-points): 13 s (bands at 24 k-points) and 26 s (bands at 109 k-points) on 16 vCPUs (Intel Xeon).", "Together these used 26 vCPU-minutes."]}}